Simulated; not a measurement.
{"subject": "A step of wet etching: the Si–Si bond of SiH₂–SiH₂ in the ring SiH₂(SiH₂)₃, attacked in water by HF₂⁻, with 3 further water molecules", "context": "The cluster is a free molecule that stands for one site of amorphous silicon, with no lattice to hold it. The etchant is met in buffered and dilute HF. Clusters and etchants are crossed systematically, so this needn't be a workable etch, and one step's rate isn't a film's etch rate.", "cluster_smiles": "[SiH2]1[SiH2][SiH2:2][SiH2:1]1", "etchant_smiles": "[F-:3].F", "numbered_atoms": "1 is the centre, 2 leaves it, and 3 or an atom like it attacks. Protons on N, O, S and halogens are free to move, so the names are of the starting forms.", "total_charge": -1, "method": {"search": "A learned potential (OrbMol-v2), with a correction for the solvent that we fitted to DFT, searched at random for the complexes, intermediates and saddles, with protons passing directly or by way of the other molecules. It kept only paths on which the named etchant breaks the named bond, though a water may bind the centre too, and which leave the cluster's other bonds whole. So an attack by another of the molecules, on another bond or on a capping group may be faster. Most of that search ran on a quicker network that we taught to copy the potential, which then refined the lowest. All structures are closed shells, so no path by way of radicals, or of the solid's own electrons and holes, was searched.", "structures_and_vibrations": "B3LYP-D4 in PySCF, in a C-PCM continuum of water with SMD's radii (but at least 2 Å for metals), then converged the lowest candidates, followed each saddle downhill to both its ends by relaxations in short steps, and gave the vibrations, by differences of its forces. Its basis is def2-SVP on H to F, and def2-TZVP on heavier atoms without the main groups' f functions, with diffuse functions on N, chalcogens and halogens. Every structure, vibration and energy here is from DFT or beyond. ", "energies": "Final energies are single points by PySCF, in the def2-TZVPD basis with density fitting, in SMD's continuum of water at 25 °C, with SMD18's radii for Br and I and at least 2 Å for each metal. Elements past Kr have def2's scalar-relativistic core potentials, and there is no other relativity, no spin–orbit coupling and no counterpoise correction. The second continuum is C-PCM, with 1.2 times the van der Waals radii (1.32 Å for H, and at least 2.4 Å for metals) and no surface tensions. The values in a vacuum are on the same structures. There most ions with two or more negative charges don't bind their last electrons, which only the basis holds in. CCSD(T) is a composite estimate of its basis limit in a vacuum, with ωB97M-V's solvation energy added: Hartree–Fock in quadruple zeta, MP2's correlation extrapolated from triple and quadruple zeta (both by PySCF), and Psi4's DLPNO-CCSD(T) less its local MP2 in triple zeta, with its normal cut-offs, but for a tight one on pairs and looser ones on triples. The bases are jun-cc-pV(n+d)Z for H, B to F and Al to Cl, cc-pwCVnZ for the d block, and aug-cc-pwCVnZ less its highest diffuse shell for the heavier p block, with core potentials from Cu on. The d block's outer cores and the heavier p block's d shells are correlated, and other cores are frozen. On 14 small reactions of ours, the local approximation was 0.014 eV (0.6% of their mean size) from canonical CCSD(T) on average, and at most 0.04 eV (3%), and bound every complex a little too weakly.", "charges_and_bond_orders": "Charges, Wiberg's bond orders (both in intrinsic atomic orbitals) and frontier levels are ωB97M-V's in SMD. Atoms are numbered by their lines in that point's own structure, and angles are in degrees.", "free_energies": "A free energy adds to each method's energy the zero-point and thermal terms of a rigid rotor and harmonic oscillator, with Grimme's free-rotor entropy for soft modes, at 1 mol/L. Each state is the lowest arrangement that was found for it, with no symmetry number or entropy of conformers, so values are for one bond. Changes of conformer and of hydrogen bonds, the moves of protons away from an intermediate's centre or within the reactants' and products' complexes, and a metal's uptake of water are all taken to be fast.", "barriers_and_rates": "The barrier is the largest rise in free energy along the path, from the separate reactants, their complex, or any intermediate that is reached before that rise's top. B3LYP-D4, with estimated thermal terms, judges which minima off the path are so reached. But where such a minimum seemed deep enough to raise the barrier, and its way in lay within about 30 kJ/mol of that top, ωB97M-V at 25 °C settles it for all methods. Every method's barrier is along the path that is lowest by ωB97M-V, which needn't be its own lowest. Rates are Eyring's, with no tunnelling or recrossing. The continuum is that of pure water at 25 °C at every temperature, which is a rough stand-in for a hot or concentrated bath, and its own entropy is counted in the energy. Bringing molecules together costs a gas's entropy here, so a barrier from the separate reactants probably grows too fast with temperature, by roughly 15 kJ/mol in 100 K, and these rates give no reliable activation energy."}, "known_errors": "These calculations missed their check against measurements, in every method. On 31 measured rates of molecules in water, ωB97M-V's barriers are 13 kJ/mol (17%) off on average, which is over a hundredfold in rate. It orders 49 of 53 clearly different pairs of molecules' rates rightly, but its differences are about as far off as the measured ones are large. Against 19 etch rates of Si, Ge and their compounds, each taken as one site's barrier, it's 27 kJ/mol (30%) off, and orders only 16 of 21 clear pairs rightly, so it doesn't predict selectivities. Its 22 activation energies are 30 kJ/mol (51%) too low on average. No molecule tested an oxidation, fluoride's attack on Si, or any bond of Si or Ge but Si–O, and nothing tested HfO₂, ZrO₂, a low-k film or any III–V compound but AlN. For Si–Si and Si–H bonds, ωB97M-V's barriers are 4 kJ/mol (5%) off on average against five etch rates of silicon, in baths with no oxidant. In our own tests, three new searches in place of the one, with an earlier and less thorough way of following them up, moved 102 barriers by 4 kJ/mol (6%) on average, 13 of them by over 10, and by at most 26. Converging and vibrating the structures again in a triple-zeta basis on every atom moved 21 smaller cases' barriers by 1.2 kJ/mol (1.4%) on average, and by at most 4. The forces leave out the grid's response. Adding it, on a finer grid, moved 34 structures' free energies by 0.3 kJ/mol on average (0.4% of a typical barrier), and by at most 3.", "separate_reactants": {"about": "The zero of every level is the cluster alone at 1 mol/L, and the etchant together with its waters at 1 mol/L, each in the continuum. The etchant's waters are arranged as in a further search, for forms with fewer hydrogen bonds, whose softer vibrations lower the free energy. ", "cluster": {"centre": "Si4", "centre's_charge": 0.22, "centre's_neighbours": [{"atoms": "Si4–Si3", "group": "SiH₂(Si), which leaves", "length_ang": 2.366, "bond_order": 1.0, "charge": 0.22}, {"atoms": "Si4–Si1", "group": "SiH₂(Si)", "length_ang": 2.366, "bond_order": 1.0, "charge": 0.22, "angle_from_the_leaving_atom": 88}, {"atoms": "Si4–H11", "group": "H", "length_ang": 1.489, "bond_order": 0.96, "charge": -0.11, "angle_from_the_leaving_atom": 110}, {"atoms": "Si4–H12", "group": "H", "length_ang": 1.487, "bond_order": 0.96, "charge": -0.1, "angle_from_the_leaving_atom": 119}], "highest_filled_eV": -9.151, "lowest_empty_eV": 0.766}, "etchant_with_its_waters": {"molecules": "HF₂⁻ + 3 H₂O", "highest_filled_eV": -11.33, "imaginary_modes_counted_as_real_per_cm": ["52i"]}}, "mechanism": "associative: the centre takes a new group, and the bond breaks afterwards", "lowest_path_found": [{"point": "the reactants' complex", "molecules": "Si₄H₈ + HF₂⁻ + 3 H₂O", "free_energy_at_25_C_kJ_per_mol": {"ωB97M-V": 31.2, "PBE0-D3(BJ)": 35.3, "r²SCAN-D4": 29.0, "LC-ωPBE-D3(BJ)": 35.1, "CCSD(T)": 39.1, "ωB97M-V in C-PCM": 32.2}, "energy_without_thermal_terms_by_ωB97M-V_kJ_per_mol": -33.2, "centre": "Si4", "centre's_charge": 0.23, "centre's_neighbours": [{"atoms": "Si4–Si3", "group": "SiH₂(Si), which leaves", "length_ang": 2.369, "bond_order": 0.99, "charge": 0.23}, {"atoms": "Si4–Si1", "group": "SiH₂(Si)", "length_ang": 2.37, "bond_order": 0.99, "charge": 0.22, "angle_from_the_leaving_atom": 90}, {"atoms": "Si4–H16", "group": "H", "length_ang": 1.493, "bond_order": 0.95, "charge": -0.13, "angle_from_the_leaving_atom": 113}, {"atoms": "Si4–H17", "group": "H", "length_ang": 1.486, "bond_order": 0.96, "charge": -0.11, "angle_from_the_leaving_atom": 117}]}, {"point": "saddle 1", "what": "Between the two ends of its descents, Si4–F6 forms.", "unstable_mode_per_cm": "100i", "that_mode_mostly_changes": ["Si4–F6"], "free_energy_at_25_C_kJ_per_mol": {"ωB97M-V": 65.1, "PBE0-D3(BJ)": 65.1, "r²SCAN-D4": 59.3, "LC-ωPBE-D3(BJ)": 72.1, "CCSD(T)": 75.6, "ωB97M-V in C-PCM": 58.7}, "energy_without_thermal_terms_by_ωB97M-V_kJ_per_mol": -6.7, "centre": "Si4", "centre's_charge": 0.39, "centre's_neighbours": [{"atoms": "Si4–Si3", "group": "SiH₂(Si), which leaves", "length_ang": 2.362, "bond_order": 0.97, "charge": 0.18}, {"atoms": "Si4–Si1", "group": "SiH₂(Si)", "length_ang": 2.439, "bond_order": 0.88, "charge": 0.1, "angle_from_the_leaving_atom": 83}, {"atoms": "Si4–F6", "group": "F", "length_ang": 2.184, "bond_order": 0.16, "charge": -0.67, "hydrogen_bonds_accepted": 2, "angle_from_the_leaving_atom": 90}, {"atoms": "Si4–H16", "group": "H", "length_ang": 1.484, "bond_order": 0.93, "charge": -0.14, "angle_from_the_leaving_atom": 125}, {"atoms": "Si4–H17", "group": "H", "length_ang": 1.485, "bond_order": 0.94, "charge": -0.14, "angle_from_the_leaving_atom": 116}]}, {"point": "intermediate 1", "what": "an adduct", "molecules": "Si₄H₈F⁻ + HF + 3 H₂O", "free_energy_at_25_C_kJ_per_mol": {"ωB97M-V": 55.8, "PBE0-D3(BJ)": 56.2, "r²SCAN-D4": 50.7, "LC-ωPBE-D3(BJ)": 65.7, "CCSD(T)": 65.8, "ωB97M-V in C-PCM": 50.0}, "energy_without_thermal_terms_by_ωB97M-V_kJ_per_mol": -14.0, "centre": "Si4", "centre's_charge": 0.48, "centre's_neighbours": [{"atoms": "Si4–Si3", "group": "SiH₂(Si), which leaves", "length_ang": 2.369, "bond_order": 0.96, "charge": 0.16}, {"atoms": "Si4–Si1", "group": "SiH₂(Si)", "length_ang": 2.491, "bond_order": 0.81, "charge": 0.06, "angle_from_the_leaving_atom": 81}, {"atoms": "Si4–F6", "group": "F", "length_ang": 1.96, "bond_order": 0.25, "charge": -0.65, "hydrogen_bonds_accepted": 2, "angle_from_the_leaving_atom": 93}, {"atoms": "Si4–H16", "group": "H", "length_ang": 1.488, "bond_order": 0.92, "charge": -0.16, "angle_from_the_leaving_atom": 126}, {"atoms": "Si4–H17", "group": "H", "length_ang": 1.49, "bond_order": 0.92, "charge": -0.16, "angle_from_the_leaving_atom": 117}]}, {"point": "saddle 2", "what": "Between the two ends of its descents, Si4–Si3 breaks.", "unstable_mode_per_cm": "53i", "that_mode_mostly_changes": ["Si3–Si4"], "free_energy_at_25_C_kJ_per_mol": {"ωB97M-V": 65.1, "PBE0-D3(BJ)": 67.6, "r²SCAN-D4": 64.6, "LC-ωPBE-D3(BJ)": 81.6, "CCSD(T)": 76.3, "ωB97M-V in C-PCM": 60.1}, "energy_without_thermal_terms_by_ωB97M-V_kJ_per_mol": -4.1, "centre": "Si4", "centre's_charge": 0.69, "centre's_neighbours": [{"atoms": "Si4–Si3", "group": "SiH₂(Si), which leaves", "length_ang": 2.906, "bond_order": 0.47, "charge": -0.21}, {"atoms": "Si4–Si1", "group": "SiH₂(Si)", "length_ang": 2.367, "bond_order": 0.96, "charge": 0.16, "angle_from_the_leaving_atom": 76}, {"atoms": "Si4–F6", "group": "F", "length_ang": 1.744, "bond_order": 0.42, "charge": -0.64, "hydrogen_bonds_accepted": 1, "angle_from_the_leaving_atom": 174}, {"atoms": "Si4–H16", "group": "H", "length_ang": 1.482, "bond_order": 0.92, "charge": -0.15, "angle_from_the_leaving_atom": 86}, {"atoms": "Si4–H17", "group": "H", "length_ang": 1.478, "bond_order": 0.91, "charge": -0.17, "angle_from_the_leaving_atom": 89}]}, {"point": "intermediate 2", "what": "an intermediate with the bond broken and a new group on the centre", "molecules": "Si₄H₈F⁻ + HF + 3 H₂O", "free_energy_at_25_C_kJ_per_mol": {"ωB97M-V": 47.6, "PBE0-D3(BJ)": 52.8, "r²SCAN-D4": 46.0, "LC-ωPBE-D3(BJ)": 69.6, "CCSD(T)": 59.1, "ωB97M-V in C-PCM": 44.5}, "energy_without_thermal_terms_by_ωB97M-V_kJ_per_mol": -19.1, "centre": "Si4", "centre's_charge": 0.89, "centre's_neighbours": [{"atoms": "Si4–Si3", "group": "SiH₂(Si), which leaves", "length_ang": 4.101, "bond_order": 0, "charge": -0.34}, {"atoms": "Si4–Si1", "group": "SiH₂(Si)", "length_ang": 2.343, "bond_order": 0.98, "charge": 0.16, "angle_from_the_leaving_atom": 66}, {"atoms": "Si4–F6", "group": "F", "length_ang": 1.655, "bond_order": 0.59, "charge": -0.59, "hydrogen_bonds_accepted": 1, "angle_from_the_leaving_atom": 144}, {"atoms": "Si4–H16", "group": "H", "length_ang": 1.485, "bond_order": 0.92, "charge": -0.15, "angle_from_the_leaving_atom": 109}, {"atoms": "Si4–H17", "group": "H", "length_ang": 1.48, "bond_order": 0.92, "charge": -0.16, "angle_from_the_leaving_atom": 52}]}, {"point": "held point 1", "what": "No lower saddle was found for this part, in which Si4–F5 forms, H19 moves from O9 to Si3 and H20 moves from F5 to O9. In its place this is the structure relaxed with Si4–F5 held apart, from which DFT falls to the bonded side when it's let go.", "force_left_on_that_bond_eV_per_ang": 0.05, "free_energy_at_25_C_kJ_per_mol": {"ωB97M-V": 48.2, "PBE0-D3(BJ)": 56.0, "r²SCAN-D4": 45.9, "LC-ωPBE-D3(BJ)": 69.9, "CCSD(T)": 60.3, "ωB97M-V in C-PCM": 42.9}, "energy_without_thermal_terms_by_ωB97M-V_kJ_per_mol": -16.1, "centre": "Si4", "centre's_charge": 0.9, "centre's_neighbours": [{"atoms": "Si4–Si3", "group": "SiH₂(Si), which leaves", "length_ang": 4.714, "bond_order": 0, "charge": -0.34}, {"atoms": "Si4–Si1", "group": "SiH₂(Si)", "length_ang": 2.346, "bond_order": 0.98, "charge": 0.15, "angle_from_the_leaving_atom": 53}, {"atoms": "Si4–F5", "group": "FH", "length_ang": 3.278, "bond_order": 0, "charge": -0.59, "hydrogen_bonds_accepted": 1, "angle_from_the_leaving_atom": 69}, {"atoms": "Si4–F6", "group": "F", "length_ang": 1.65, "bond_order": 0.59, "charge": -0.61, "hydrogen_bonds_accepted": 0, "angle_from_the_leaving_atom": 118}, {"atoms": "Si4–H16", "group": "H", "length_ang": 1.481, "bond_order": 0.92, "charge": -0.17, "angle_from_the_leaving_atom": 61}, {"atoms": "Si4–H17", "group": "H", "length_ang": 1.484, "bond_order": 0.92, "charge": -0.16, "angle_from_the_leaving_atom": 138}]}, {"point": "the products' complex", "molecules": "Si₄H₉F₂⁻ + 3 H₂O", "free_energy_at_25_C_kJ_per_mol": {"ωB97M-V": -108.7, "PBE0-D3(BJ)": -79.7, "r²SCAN-D4": -98.2, "LC-ωPBE-D3(BJ)": -93.8, "CCSD(T)": -95.8, "ωB97M-V in C-PCM": -108.9}, "energy_without_thermal_terms_by_ωB97M-V_kJ_per_mol": -175.7, "centre": "Si4", "centre's_charge": 0.97, "centre's_neighbours": [{"atoms": "Si4–Si3", "group": "SiH₃(Si), which leaves", "length_ang": 4.432, "bond_order": 0, "charge": 0.39}, {"atoms": "Si4–Si1", "group": "SiH₂(Si)", "length_ang": 2.353, "bond_order": 0.94, "charge": 0.15}, {"atoms": "Si4–F5", "group": "F", "length_ang": 1.748, "bond_order": 0.44, "charge": -0.68, "hydrogen_bonds_accepted": 0}, {"atoms": "Si4–F6", "group": "F", "length_ang": 1.874, "bond_order": 0.34, "charge": -0.63, "hydrogen_bonds_accepted": 2}, {"atoms": "Si4–H16", "group": "H", "length_ang": 1.486, "bond_order": 0.9, "charge": -0.19}, {"atoms": "Si4–H17", "group": "H", "length_ang": 1.486, "bond_order": 0.9, "charge": -0.2}], "imaginary_modes_counted_as_real_per_cm": ["10i"]}], "barrier": {"at_25_C_kJ_per_mol": {"ωB97M-V": 65.1, "PBE0-D3(BJ)": 67.6, "r²SCAN-D4": 64.6, "LC-ωPBE-D3(BJ)": 81.6, "CCSD(T)": 76.3, "ωB97M-V in C-PCM": 60.1}, "range_over_the_methods_kJ_per_mol": 21.5, "that_range_as_percent_of_ωB97M-V's_barrier": 33, "by_ωB97M-V_it_runs": "from the separate reactants to saddle 2", "its_parts_by_ωB97M-V_kJ_per_mol": {"energy_in_a_vacuum": -66.9, "the_continuum": 62.8, "zero_point_energy": 10.4, "thermal_enthalpy": -3.4, "minus_T_times_entropy": 62.2}, "the_same_rise_by_the_structures'_B3LYP-D4_kJ_per_mol": 83.7}, "rates": [{"celsius": 25, "barrier_by_ωB97M-V_kJ_per_mol": 65.1, "log10_of_the_rate_per_second_with_1_mol_per_L_of_etchant": {"ωB97M-V": 1.4, "PBE0-D3(BJ)": 1.0, "r²SCAN-D4": 1.5, "LC-ωPBE-D3(BJ)": -1.5, "CCSD(T)": -0.6, "ωB97M-V in C-PCM": 2.3}, "log10_of_the_dilute_rate_constant_from_the_separate_reactants_by_ωB97M-V_L_per_mol_s": 1.4}, {"celsius": 80, "barrier_by_ωB97M-V_kJ_per_mol": 76.8, "log10_of_the_rate_per_second_with_1_mol_per_L_of_etchant": {"ωB97M-V": 1.5, "PBE0-D3(BJ)": 1.2, "r²SCAN-D4": 1.7, "LC-ωPBE-D3(BJ)": -0.8, "CCSD(T)": -0.1, "ωB97M-V in C-PCM": 2.3}}], "net_reaction": {"about": "That bond's reaction with the neutral reagent, between separate molecules in the continuum with no explicit water, each at 1 mol/L but for water, which is pure. Against eight measured equilibria, ωB97M-V's net reactions are 28 kJ/mol (109%) too favourable for the four in which HF replaces a borate's OH, and 6 (47%) off on average for the rest. Against the NBS tables (Wagman et al., J. Phys. Chem. Ref. Data 11, Suppl. 2, 1982), ωB97M-V in SMD hydrates a lone HF 14 kJ/mol (43%) too weakly, and a water 4 kJ/mol (16%) too strongly, which by itself makes the side with HF too high.", "smiles": "F + [SiH2]1[SiH2][SiH2][SiH2]1 >> F[SiH2][SiH2][SiH2][SiH3]", "free_energy_at_25_C_kJ_per_mol": {"ωB97M-V": -128.6, "PBE0-D3(BJ)": -109.4, "r²SCAN-D4": -124.6, "LC-ωPBE-D3(BJ)": -121.5, "CCSD(T)": -122.6, "ωB97M-V in C-PCM": -129.6}, "energy_without_thermal_terms_by_ωB97M-V_kJ_per_mol": -157.4}, "starts_in_the_search": 9388, "series": ["SiH₂ in a ring of SiH₂, in which what changes is the ring's size", "SiH₂–SiH₂ in the ring SiH₂(SiH₂)₃ with each etchant"], "structures_ang": {"the separate cluster": ["Si 0.739 1.471 -0.174", "Si 0.444 -0.444 -1.532", "Si -1.126 -1.212 0.062", "Si -0.057 0.184 1.644", "H -0.252 2.521 -0.538", "H 2.087 2.092 -0.084", "H 0.014 -0.269 -2.944", "H 1.668 -1.291 -1.502", "H -1.225 -2.670 0.334", "H -2.483 -0.688 -0.255", "H 1.068 -0.540 2.298", "H -0.877 0.846 2.693"], "the reactants' complex": ["Si -1.352 1.175 0.418", "Si -0.993 1.093 -1.922", "Si -2.138 -0.978 -2.030", "Si -2.530 -0.879 0.304", "F 0.401 -1.220 -0.366", "F 2.434 -0.702 -1.276", "O 2.903 1.623 -0.005", "O 0.962 -1.599 2.208", "O 2.715 0.569 2.607", "H -0.149 1.223 1.285", "H -2.230 2.314 0.818", "H 0.416 1.111 -2.391", "H -1.712 2.181 -2.648", "H -1.375 -2.148 -2.537", "H -3.397 -0.895 -2.830", "H -3.977 -0.721 0.635", "H -2.015 -2.005 1.125", "H 2.750 0.803 -0.529", "H 2.128 2.176 -0.185", "H 2.775 0.969 1.712", "H 0.703 -1.478 1.261", "H 0.140 -1.472 2.705", "H 1.448 -0.957 -0.855", "H 2.092 -0.184 2.497"], "saddle 1": ["Si -2.451 -2.609 0.689", "Si -0.574 -3.138 -0.640", "Si 0.438 -1.279 0.390", "Si -1.677 -0.296 0.764", "F -0.062 0.358 -3.167", "F -0.762 1.686 0.693", "O 2.831 2.315 -0.554", "O 1.531 2.153 1.853", "O 0.294 2.169 -1.608", "H -3.778 -3.005 0.124", "H -2.313 -3.362 1.976", "H -0.823 -2.862 -2.084", "H 0.106 -4.460 -0.539", "H 0.972 -1.727 1.712", "H 1.517 -0.510 -0.285", "H -2.148 0.225 2.070", "H -2.389 0.211 -0.438", "H -0.169 1.984 -0.739", "H 3.245 3.190 -0.616", "H 2.464 2.268 0.366", "H 1.769 1.392 2.404", "H 0.631 1.939 1.481", "H 0.098 1.111 -2.496", "H 1.248 2.246 -1.355"], "intermediate 1": ["Si -2.440 -2.444 0.884", "Si -0.601 -3.084 -0.449", "Si 0.436 -1.189 0.474", "Si -1.642 -0.088 0.755", "F 0.091 0.201 -3.253", "F -0.847 1.690 0.535", "O 2.816 2.374 -0.645", "O 1.445 2.369 1.733", "O 0.342 2.118 -1.789", "H -3.769 -2.911 0.367", "H -2.272 -3.152 2.197", "H -0.858 -2.878 -1.904", "H 0.084 -4.399 -0.294", "H 0.921 -1.580 1.834", "H 1.573 -0.500 -0.201", "H -2.176 0.442 2.039", "H -2.420 0.201 -0.482", "H -0.168 1.971 -0.952", "H 3.320 1.551 -0.733", "H 2.428 2.341 0.266", "H 0.567 2.097 1.370", "H 1.687 1.669 2.358", "H 0.203 0.993 -2.629", "H 1.281 2.206 -1.481"], "saddle 2": ["Si 1.001 1.070 -1.548", "Si -1.271 1.364 -2.036", "Si -1.400 -0.959 -2.418", "Si 1.015 -1.181 -0.817", "F 2.103 -1.206 4.411", "F 2.510 -1.141 0.078", "O -2.243 -0.785 1.094", "O 2.044 0.227 2.447", "O -0.480 1.111 2.075", "H 1.813 1.113 -2.803", "H 1.691 1.967 -0.574", "H -1.958 1.781 -0.776", "H -1.553 2.440 -3.037", "H -2.851 -1.356 -2.603", "H -0.910 -1.028 -3.850", "H 1.400 -2.264 -1.752", "H 0.186 -1.623 0.324", "H 2.297 -0.267 1.640", "H -1.843 -1.131 0.274", "H -3.081 -0.389 0.809", "H 1.117 0.553 2.283", "H 2.070 -0.622 3.589", "H -0.542 1.876 1.484", "H -1.114 0.451 1.704"], "intermediate 2": ["Si 0.495 0.403 -2.234", "Si -1.844 0.248 -2.485", "Si -2.729 -0.541 -0.437", "Si 1.229 -1.451 -1.002", "F 0.209 -1.022 3.186", "F 2.755 -1.202 -0.412", "O 0.920 2.220 1.422", "O 2.538 0.124 2.214", "O -1.165 0.687 2.243", "H 1.292 0.464 -3.494", "H 0.861 1.609 -1.437", "H -2.276 1.639 -2.838", "H -2.049 -0.534 -3.749", "H -4.181 -0.672 -0.886", "H -2.316 -1.989 -0.680", "H 1.321 -2.694 -1.809", "H 0.405 -1.709 0.199", "H 2.822 -0.371 1.427", "H 0.947 2.289 0.454", "H 1.585 1.521 1.644", "H 1.795 -0.399 2.585", "H -0.429 -0.295 2.765", "H -0.493 1.322 1.874", "H -1.692 0.352 1.451"], "held point 1": ["Si 1.242 1.698 -1.662", "Si 1.844 2.644 0.405", "Si -0.066 2.495 1.792", "Si 1.360 -0.634 -1.432", "F -1.909 -0.555 -1.205", "F 2.964 -1.023 -1.465", "O -1.546 -3.254 -0.810", "O -0.952 -2.614 1.811", "O -1.919 -0.170 1.138", "H -0.150 2.061 -2.052", "H 2.122 2.045 -2.818", "H 2.494 3.967 0.121", "H 2.973 1.776 0.876", "H 0.523 3.129 3.048", "H -0.742 3.745 1.237", "H 0.878 -1.135 -0.124", "H 0.755 -1.435 -2.525", "H -0.788 -3.573 -1.323", "H -1.310 0.590 1.412", "H -1.906 -0.340 -0.157", "H -1.136 -2.968 0.906", "H -1.529 -3.119 2.404", "H -1.669 -2.322 -1.093", "H -1.534 -1.006 1.517"], "the products' complex": ["Si -1.772 1.849 0.132", "Si -0.878 1.373 2.250", "Si 0.694 -0.367 2.151", "Si -0.012 2.206 -1.387", "F -0.300 3.925 -1.530", "F 0.312 0.368 -1.222", "O 2.536 -1.221 -1.480", "O -1.125 -1.884 -1.400", "O 1.007 -3.513 -0.784", "H -2.593 0.666 -0.261", "H -2.712 3.002 0.263", "H -1.941 0.997 3.226", "H -0.194 2.581 2.797", "H 1.917 0.062 1.426", "H 1.102 -0.774 3.526", "H -0.193 1.982 -2.845", "H 1.368 2.416 -0.876", "H -0.668 -1.014 -1.334", "H 1.806 -0.573 -1.395", "H 2.110 -2.071 -1.235", "H -1.824 -1.847 -0.730", "H 0.182 -2.993 -0.949", "H 1.047 -3.607 0.180", "H 0.130 -1.564 1.477"]}, "run_times": ["search by a learned potential (OrbMol-v2) plus a model of solvation (24 atoms): 567 s on 32 vCPUs (Intel Xeon).", "convergence of saddles, with the descents to their ends, by B3LYP-D4 in C-PCM water, in PySCF, 3 runs (24 atoms): 396 to 889 s each on 8 vCPUs (AMD EPYC).", "relaxation of the lowest candidates by B3LYP-D4 in C-PCM water, in PySCF, 4 runs (24 atoms): 256 to 493 s each on 8 vCPUs (AMD EPYC, Intel Xeon).", "vibrations by B3LYP-D4 in C-PCM water, in PySCF, 8 runs (14 to 24 atoms): 155 to 696 s each on 16 vCPUs (AMD EPYC, Intel Xeon).", "search by a learned potential (OrbMol-v2) plus a model of solvation, 3 runs (12 to 14 atoms): 14 to 333 s each on 16 vCPUs (AMD EPYC, Intel Xeon).", "relaxation of the lowest candidates by B3LYP-D4 in C-PCM water, in PySCF, 4 runs (2 to 14 atoms): 12 to 119 s each on 4 vCPUs (AMD EPYC).", "vibrations by B3LYP-D4 in C-PCM water, in PySCF, 3 runs (2 to 12 atoms): 7 to 189 s each on 4 vCPUs (AMD EPYC).", "search by a learned potential (OrbMol-v2) plus a model of solvation (2 atoms): 11 s on 4 vCPUs (AMD EPYC).", "def2-TZVPD single points in PySCF, in four functionals in SMD water, and in ωB97M-V also in C-PCM and a vacuum, 11 runs (2 to 24 atoms): 11 to 737 s each on 4 vCPUs (AMD EPYC, Intel Xeon)."]}